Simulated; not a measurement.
{"formula": "ZnCrRhO4", "space_group": "Imma", "property": "infrared spectrum", "method": {"name": "r²SCAN+U (U = 1 eV on Cr), from the harmonic vibrations at Γ and the Born charges, with those charges from Berry phases, and with the electronic permittivity in HSE06", "program": "dft", "known_error": "In our tests of r²SCAN on 200 measured infrared and Raman lines of 41 crystals, half of the frequencies were within 1.6% and nine in ten within 7%, soft ones worst, but no intensity was compared with a measurement; none of those tests was on a magnet."}, "notes": ["In our tests HSE06's electronic permittivity was 5% below the measured one in MnO, and 7 to 25% below PBEsol+U's in four oxides.", "By symmetry, the optical modes are 5Ag + 2B1g + 4B2g + 4B3g, seen in Raman spectra alone; 8B1u + 6B2u + 6B3u, seen in infrared spectra alone; and 4Au, seen in neither.", "Only a few kinds of bond are examined in naming a mode's motion, so it may also stretch others.", "The magnetic order has less symmetry than the atoms, and the modes are averaged over its domains, so any splitting that it causes is left out.", "The lines are at their harmonic, transverse frequencies. Stability away from Γ wasn't calculated. Intensities are areas, averaged over directions and for a mole of the formula as it's written. A relative one has the largest as 100, and is null where symmetry forbids the line. Brackets give the direction of the field that is absorbed. Only the main shares of the kinetic energy are given.", "The remaining notes are on the crystal's structure and ground state.", "In our tests on oxides, the gap in r²SCAN with a U missed measured ones by 0.5 eV on average, and was about as often too wide as too narrow.", "r²SCAN+U can choose the wrong magnetic order, or give one to a crystal that really has none."], "caution": "Some of these results are doubtful; see the notes after them.", "structure": {"cell": {"a": 5.887, "b": 6.036, "c": 8.395}, "sites": [["Zn", "4e", 0, 0.25, 0.6299], ["Cr", "4c", 0.25, 0.25, 0.25], ["Rh", "4a", 0, 0, 0], ["O", "8h", 0, 0.0254, 0.2444], ["O", "8i", 0.2333, 0.25, 0.013]], "relaxed_in": "r²SCAN+U (U = 1 eV on Cr)", "starting_structure": "a calculated one from the Alexandria database"}, "values": {"infrared_active_lines": 20, "strongest_line_cm-1": 497, "its_intensity_km_per_mol": 1065, "total_intensity_km_per_mol": 3970, "highest_polar_longitudinal_frequency_cm-1": 686, "lines": [{"frequency_cm-1": 170, "symmetry": "B2u (∥ b)", "relative_intensity": 4, "raman_active": false, "kinetic_energy": "Zn 53%, Rh 36%"}, {"frequency_cm-1": 175, "symmetry": "B2g", "relative_intensity": null, "raman_active": true, "kinetic_energy": "Zn 96%"}, {"frequency_cm-1": 176, "symmetry": "Ag", "relative_intensity": null, "raman_active": true, "kinetic_energy": "Zn 96%"}, {"frequency_cm-1": 177, "symmetry": "B1u (∥ c)", "relative_intensity": 4, "raman_active": false, "kinetic_energy": "Zn 63%, Rh 19%"}, {"frequency_cm-1": 179, "symmetry": "B3u (∥ a)", "relative_intensity": 3, "raman_active": false, "kinetic_energy": "Zn 64%, Cr 21%"}, {"frequency_cm-1": 180, "symmetry": "B3g", "relative_intensity": null, "raman_active": true, "kinetic_energy": "Zn 95%"}, {"frequency_cm-1": 186, "symmetry": "B2u (∥ b)", "relative_intensity": 0, "raman_active": false, "kinetic_energy": "Rh 69%, O 17%"}, {"frequency_cm-1": 194, "symmetry": "Au", "relative_intensity": null, "raman_active": false, "kinetic_energy": "Rh 58%, Cr 25%, O 17%"}, {"frequency_cm-1": 203, "symmetry": "B3u (∥ a)", "relative_intensity": 0, "raman_active": false, "kinetic_energy": "Cr 58%, Rh 23%, O 18%"}, {"frequency_cm-1": 291, "symmetry": "Au", "relative_intensity": null, "raman_active": false, "kinetic_energy": "Cr 67%, Rh 29%"}, {"frequency_cm-1": 294, "symmetry": "B1u (∥ c)", "relative_intensity": 3, "raman_active": false, "kinetic_energy": "Rh 63%, Cr 32%"}, {"frequency_cm-1": 320, "symmetry": "B3u (∥ a)", "relative_intensity": 6, "raman_active": false, "kinetic_energy": "Cr 60%, Rh 18%"}, {"frequency_cm-1": 325, "symmetry": "B2u (∥ b)", "relative_intensity": 0, "raman_active": false, "kinetic_energy": "Cr 47%, Zn 21%, Rh 21%"}, {"frequency_cm-1": 330, "symmetry": "B1u (∥ c)", "relative_intensity": 1, "raman_active": false, "kinetic_energy": "Cr 55%, Rh 23%"}, {"frequency_cm-1": 397, "symmetry": "B1u (∥ c)", "relative_intensity": 6, "raman_active": false, "kinetic_energy": "Cr 62%, Rh 32%"}, {"frequency_cm-1": 424, "symmetry": "B1g", "relative_intensity": null, "raman_active": true, "kinetic_energy": "O 100%", "motion": "stretches Cr–O"}, {"frequency_cm-1": 445, "symmetry": "B2g", "relative_intensity": null, "raman_active": true, "kinetic_energy": "O 100%", "motion": "stretches Cr–O"}, {"frequency_cm-1": 457, "symmetry": "B3u (∥ a)", "relative_intensity": 7, "raman_active": false, "kinetic_energy": "O 81%, Cr 17%", "motion": "stretches Cr–O"}, {"frequency_cm-1": 465, "symmetry": "B3g", "relative_intensity": null, "raman_active": true, "kinetic_energy": "O 99%"}, {"frequency_cm-1": 466, "symmetry": "Ag", "relative_intensity": null, "raman_active": true, "kinetic_energy": "O 99%", "motion": "stretches Cr–O"}, {"frequency_cm-1": 474, "symmetry": "Au", "relative_intensity": null, "raman_active": false, "kinetic_energy": "O 93%", "motion": "stretches Cr–O"}, {"frequency_cm-1": 475, "symmetry": "B1u (∥ c)", "relative_intensity": 1, "raman_active": false, "kinetic_energy": "O 96%"}, {"frequency_cm-1": 476, "symmetry": "B2u (∥ b)", "relative_intensity": 10, "raman_active": false, "kinetic_energy": "O 81%"}, {"frequency_cm-1": 480, "symmetry": "Au", "relative_intensity": null, "raman_active": false, "kinetic_energy": "O 87%"}, {"frequency_cm-1": 497, "symmetry": "B3u (∥ a)", "relative_intensity": 100, "raman_active": false, "kinetic_energy": "O 73%, Cr 18%", "motion": "stretches Cr–O"}, {"frequency_cm-1": 504, "symmetry": "B1g", "relative_intensity": null, "raman_active": true, "kinetic_energy": "O 100%"}, {"frequency_cm-1": 511, "symmetry": "Ag", "relative_intensity": null, "raman_active": true, "kinetic_energy": "O 97%"}, {"frequency_cm-1": 511, "symmetry": "B3g", "relative_intensity": null, "raman_active": true, "kinetic_energy": "O 97%"}, {"frequency_cm-1": 513, "symmetry": "B1u (∥ c)", "relative_intensity": 84, "raman_active": false, "kinetic_energy": "O 75%, Rh 16%", "motion": "stretches Cr–O"}, {"frequency_cm-1": 518, "symmetry": "B2g", "relative_intensity": null, "raman_active": true, "kinetic_energy": "O 98%"}, {"frequency_cm-1": 536, "symmetry": "B2u (∥ b)", "relative_intensity": 72, "raman_active": false, "kinetic_energy": "O 78%, Rh 21%"}, {"frequency_cm-1": 579, "symmetry": "B2g", "relative_intensity": null, "raman_active": true, "kinetic_energy": "O 99%", "motion": "stretches Cr–O and Zn–O"}, {"frequency_cm-1": 582, "symmetry": "B3g", "relative_intensity": null, "raman_active": true, "kinetic_energy": "O 99%"}, {"frequency_cm-1": 585, "symmetry": "Ag", "relative_intensity": null, "raman_active": true, "kinetic_energy": "O 99%"}, {"frequency_cm-1": 597, "symmetry": "B3u (∥ a)", "relative_intensity": 12, "raman_active": false, "kinetic_energy": "O 87%", "motion": "stretches Zn–O and Cr–O"}, {"frequency_cm-1": 598, "symmetry": "B2u (∥ b)", "relative_intensity": 32, "raman_active": false, "kinetic_energy": "O 80%", "motion": "stretches Zn–O and Cr–O"}, {"frequency_cm-1": 600, "symmetry": "B1u (∥ c)", "relative_intensity": 23, "raman_active": false, "kinetic_energy": "O 84%", "motion": "stretches Zn–O and Cr–O"}, {"frequency_cm-1": 631, "symmetry": "B1u (∥ c)", "relative_intensity": 2, "raman_active": false, "kinetic_energy": "O 94%", "motion": "stretches Zn–O and Cr–O"}, {"frequency_cm-1": 651, "symmetry": "Ag", "relative_intensity": null, "raman_active": true, "kinetic_energy": "O 100%", "motion": "stretches Zn–O"}]}, "ground_state": {"method": "r²SCAN+U", "program": "dft", "energy_above_hull_meV_per_atom": 0, "magnetic_order": "antiferromagnetic"}, "notes_on_the_results": {"notes": ["The second strongest line, at 513 cm⁻¹, is 84% as strong as the strongest, so a small error could make them change places.", "The Born charges, as means over directions and each element's atoms, are 2.34 for Zn, 3.23 for Cr, 2.37 for Rh and −1.99 for O. A line's dipole needn't follow from the mean Born charges, since their principal values run from 2.37 to 4.72 for Cr and from 1.76 to 3.47 for Rh."]}, "run_times": {"this_property": ["r²SCAN+U finite-difference Γ-point phonons with their ground state (28 atoms, 81 k-points, spin-polarised): 36 min on 16 vCPUs (Intel Xeon).", "r²SCAN+U single point with Berry-phase polarisation, 26 runs (28 atoms, 196 k-points, spin-polarised): 65 s to 3.3 min each on 16 vCPUs (Intel Xeon), summing to 61 min.", "HSE06 single point (28 atoms, 30 k-points, spin-polarised): 1.7 min on 16 vCPUs (Intel Xeon).", "HSE06 DFPT permittivity and Born charges with their ground state (28 atoms, 30 k-points, further k-points of its own for the field's response, spin-polarised): 20 min on 32 vCPUs (Intel Xeon).", "Together these used 37 vCPU-hours."]}}